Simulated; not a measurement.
{"formula": "SrTiO3", "space_group": "Pm-3m", "property": "a dopant's or impurity's charge states, levels and formation energy", "of": {"defect": "Pb on Sr's site"}, "series": ["Guests on Sr's site in SrTiO3 (Pm-3m)", "Pb on Sr's site in different crystals"], "results": {"r²SCAN": {"method": {"name": "r²SCAN supercell at one k-point, searched from several starting structures in PBEsol, corrected for its size, and set against HSE06's band edges, with the energies of the states that are stable or nearly so from a larger supercell of 130 atoms", "program": "VASP 6.6.1 for the supercells and the alignment of the band edges, and our DFT code for the host's permittivities, gap in HSE06 and competing phases, with our own scripts for the search, the relaxations and the size correction", "known_error": "As it's run here, against 16 measured levels of s and p elements on a site (12 in Si or Ge), this method was 0.09 eV off on average, or 7% of the gap (34% at worst), where guessing mid-gap is 31% off. That passed our mark. It gave no value for 2 more. The tests of the method as it's run here weren't blind: the calculation, and our rules for which values count, were refined after results on those cases had been seen, though nothing was fitted to them. Formation energies were checked only for 8 interstitial 3d metals in Si, and were 0.43 eV (16%) from measured ones on average, and mostly too low.", "formation_energies": "They are VASP's, all raised by 0.04 eV, which is our DFT code's difference from it on single points at a charge of 0, each with its own elements. That is because VASP's PAW files here are lighter."}, "values": {"host_band_gap_in_HSE06_eV": 3.33, "stable_charges": [0], "further_charges_may_be_stable": true, "transition_levels": [], "formation_energy_with_fermi_level_at_valence_band_top_eV": {"0": 0.15}, "formation_energy_with_fermi_level_in_mid_gap_eV": 0.15, "growth_for_these_energies": {"favours_the_defect": "most", "chemical_potentials_from_elements_at_0_K_eV": {"Pb": 0.0, "Sr": -4.51}, "in_equilibrium_with": ["solid PbTiO₃ from the Materials Project"]}}, "bader_charges": {"method": "Bader's partition of r²SCAN's density in our DFT code, on VASP's structures and spins, in units of e. They are usually much smaller than formal charges.", "by_the_cell's_charge": {"0": {"guest": 1.44, "atom_that_it_replaces": 1.63, "nearest_neighbours": [{"element": "O", "count": 12, "mean_charge": -1.31, "in_the_perfect_crystal": -1.32}]}}}, "second_code": {"method": "Our DFT code repeated the stable states in r²SCAN as single points on VASP's structures and spins, with its own PAW files and its own energies of the elements. It then searched each for a lower electronic state, with the spin free and the atoms held. The structures, the band edges, any change in a larger supercell and any hydrogen-like estimate are taken from the first calculation, so those aren't checked.", "formation_energy_from_the_elements_in_mid_gap": {"VASP_eV": 4.63, "dft_eV": 4.66, "difference_as_percent": 0.8}, "search_by_charge": {"0": "It found no state more than 0.05 eV lower."}}}, "HSE06": {"method": {"name": "HSE06 supercell at one k-point, with the atoms relaxed from where r²SCAN left them after a search in PBEsol, and corrected for its size, with r²SCAN's changes of energy in a larger supercell of 130 atoms", "program": "Our DFT code, after the semilocal runs in VASP 6.6.1, with our own scripts for the search, the relaxations and the size correction", "known_error": "As it's run here, against 18 measured levels of s and p elements on a site (13 in Si or Ge), this method was 0.08 eV off on average, or 9% of the gap (36% at worst), and mostly too high, where guessing mid-gap is 32% off. That passed our mark. The tests of the method as it's run here weren't blind: the calculation, and our rules for which values count, were refined after results on those cases had been seen, though nothing was fitted to them."}, "values": {"host_band_gap_eV": 3.33, "stable_charges": [0], "further_charges_may_be_stable": true, "transition_levels": []}}, "DD-RSH-CAM": {"method": {"name": "DD-RSH-CAM supercell at one k-point, with the atoms relaxed from where r²SCAN left them after a search in PBEsol, and corrected for its size, with r²SCAN's changes of energy in a larger supercell of 130 atoms", "program": "Our DFT code, after the semilocal runs in VASP 6.6.1, with our own scripts for the search, the relaxations and the size correction", "known_error": "As it's run here, against 16 measured levels of s and p elements on a site (13 in Si or Ge), this method was 0.10 eV off on average, or 10% of the gap (42% at worst), and mostly too high, where guessing mid-gap is 31% off. That passed our mark. It gave no value for 2 more. The tests of the method as it's run here weren't blind: the calculation, and our rules for which values count, were refined after results on those cases had been seen, though nothing was fitted to them."}, "values": {"host_band_gap_eV": 4.27, "stable_charges": [0], "further_charges_may_be_stable": true, "transition_levels": []}}}, "agreement": "The functionals r²SCAN, HSE06 and DD-RSH-CAM agree that this defect stays neutral, with no donor or acceptor level. Further charges may be stable in each. These results aren't independent: the hybrids start from r²SCAN's structures and spins, or from each other's, and try no other charge, and r²SCAN takes HSE06's band edges.", "formation_energy_from_the_elements_in_mid_gap": {"about": "The guest comes from its element at 0 K, and any atom that it replaces returns to its own, so no compound limits their chemical potentials. The Fermi level is in the middle of HSE06's gap, and each method has its own lowest charge there. The elements have r²SCAN's structures and magnetic orders in each method, but for weak moments and moves worth under 0.05 eV, and any change that r²SCAN found in a larger supercell is added in each. Unless it's noted otherwise, the r²SCAN and rev-vdW-DF2 values are VASP's, shifted by our DFT code's difference from it on single points in r²SCAN. The HSE06 value comes from the same code and supercells as its levels, with no dispersion forces. The rev-vdW-DF2 value comes from single points in VASP on r²SCAN's structures and spins, at each charge within 0.5 eV of the lowest in r²SCAN. HSE06's and rev-vdW-DF2's formation energies haven't been checked against measurements.", "r²SCAN": {"program": "VASP, shifted towards our DFT code", "charge": 0, "energy_eV": 4.66}, "HSE06": {"program": "our DFT code", "charge": 0, "energy_eV": 4.71, "by_charge_with_fermi_level_at_valence_band_top_eV": {"0": 4.71}}, "rev-vdW-DF2": {"program": "VASP, shifted towards our DFT code", "charge": 0, "energy_eV": 4.5}, "agreement": {"on_the_sign": "they agree", "spread_eV": 0.21, "spread_as_percent_of_the_mean_size": 5}}, "explaining_quantities": {"about": "These are for the first supercell, and the charges that came out stable, except those whose energy is only an estimate. Each functional relaxes from the last one's structure, and stops once it's predicted to gain under 8 meV more (16 in r²SCAN, after its first step), so distances may be a few hundredths of an Å off its own minimum, or still the last one's. One k-point can split bonds that should be equal, by as much as 6% for a soft centre in a narrow gap, and so a splitting of that size doesn't show a real distortion. A guest's move off its site may be false too. Orbitals are Kohn–Sham ones at the supercell's one k-point, which misses the band edges, and count from that functional's own valence-band top with no correction for the cell's charge, so they aren't transition levels. The nearest atoms needn't all be bonded.", "host_band_edges_on_r²SCAN's_structure_with_the_mean_potentials_aligned": {"r²SCAN": {"valence_band_top_eV": 0.0, "conduction_band_bottom_eV": 2.24}, "HSE06": {"valence_band_top_eV": -0.7, "conduction_band_bottom_eV": 2.63}}, "r²SCAN": {"moments_and_shares": "within VASP's atomic spheres", "nearest_atoms_of_the_replaced_atom_Å": {"O": [2.76, 2.76, 2.76, 2.76, 2.76, 2.76, 2.76, 2.76, 2.76, 2.76, 2.76, 2.76]}, "by_charge": {"0": {"no_atom_moved_in_this_functional": true, "nearest_atoms_Å": {"O": [2.63, 2.75, 2.75, 2.76, 2.77, 2.77, 2.79, 2.79, 2.8, 2.82, 2.82, 2.9]}, "guest_off_its_site_Å": 0.06, "largest_move_of_a_host_atom_Å": 0.09, "the_cell's_moment_μB": 0, "highest_filled_orbital": {"eV": -0.18, "percent_on_the_guest": 0}, "lowest_empty_orbital": {"eV": 2.64, "percent_on_the_guest": 0}}}}, "HSE06": {"moments_and_shares": "Hirshfeld's and Voronoi's, in our DFT code", "nearest_atoms_of_the_replaced_atom_Å": {"O": [2.76, 2.76, 2.76, 2.76, 2.76, 2.76, 2.76, 2.76, 2.76, 2.76, 2.76, 2.76]}, "by_charge": {"0": {"nearest_atoms_Å": {"O": [2.65, 2.75, 2.77, 2.77, 2.77, 2.78, 2.79, 2.8, 2.8, 2.82, 2.82, 2.91]}, "guest_off_its_site_Å": 0.05, "largest_move_of_a_host_atom_Å": 0.11, "the_cell's_moment_μB": 0, "highest_filled_orbital": {"eV": -0.19, "percent_on_the_guest": 1}, "lowest_empty_orbital": {"eV": 3.76, "percent_on_the_guest": 0}}}}, "DD-RSH-CAM": {"moments_and_shares": "Hirshfeld's and Voronoi's, in our DFT code", "nearest_atoms_of_the_replaced_atom_Å": {"O": [2.76, 2.76, 2.76, 2.76, 2.76, 2.76, 2.76, 2.76, 2.76, 2.76, 2.76, 2.76]}, "by_charge": {"0": {"nearest_atoms_Å": {"O": [2.65, 2.76, 2.76, 2.77, 2.77, 2.78, 2.79, 2.8, 2.8, 2.82, 2.82, 2.91]}, "guest_off_its_site_Å": 0.05, "largest_move_of_a_host_atom_Å": 0.1, "the_cell's_moment_μB": 0, "highest_filled_orbital": {"eV": -0.17, "percent_on_the_guest": 10}, "lowest_empty_orbital": {"eV": 4.71, "percent_on_the_guest": 0}}}}}, "structure": {"host": {"relaxed_in": "r²SCAN", "relaxed_by": "our DFT code", "cell": {"a": 3.907}, "sites": [["Sr", "1a", 0, 0, 0], ["Ti", "1b", 0.5, 0.5, 0.5], ["O", "3c", 0, 0.5, 0.5]], "starting_structure": "a measured one from the Crystallography Open Database"}, "defect_in_r²SCAN": {"supercell_vectors_Å": [[3.907, 7.813, 3.907], [3.907, 3.907, -7.813], [-3.907, 7.813, -3.907]], "the_16_nearest_atoms_from_the_guest_by_charge_Å": {"0": [["O", 0.03, -1.85, -1.87], ["O", -1.88, 0.04, 2.0], ["O", -1.97, -1.92, 0.05], ["O", -1.99, 0.04, -1.91], ["O", 0.03, 1.95, -1.96], ["O", -1.9, 2.02, 0.05], ["O", 0.03, -1.97, 1.97], ["O", 2.04, -1.9, 0.04], ["O", 1.96, 2.0, 0.04], ["O", 2.05, 0.04, -1.93], ["O", 1.95, 0.04, 2.04], ["O", 0.03, 2.06, 2.05], ["Ti", -1.94, -1.93, -1.93], ["Ti", 1.98, -1.92, -1.92], ["Ti", -1.93, -1.92, 1.99], ["Ti", -1.94, 1.99, -1.93]]}}}, "notes": {"on all the methods": ["The perfect crystal gains by a distortion that a defect or a carrier set off in another calculation, so it is probably unstable at 0 K. These numbers count from the undistorted form, and a state whose cell has taken up that distortion comes out too low.", "Charges from +2 to 0 were calculated, in a supercell of 60 atoms whose images lie 9.6 Å apart. There, at one mean-value k-point, away from Γ, VASP relaxed 14 defect structures with PBEsol, and then, with r²SCAN, the best at each charge that the defect held. A relaxation stops, often at its first step in the second functional, once it is predicted to gain under 4 meV more in the first or 8 meV in the second (16 after its first step), and that gain is counted. One that runs out of steps may have up to 50 meV left. The size correction (after Kumagai and Oba) uses a static permittivity taken as over 200. In our DFT code's perturbation theory with r²SCAN a polar vibration is imaginary, at 91i cm⁻¹, so the crystal has no static permittivity of its own, and that vibration is taken as real and very soft. Of the structures in PBEsol, 4 began from random distortions, at a charge of 0. Where PBEsol left other forms near the best there, the lowest few were relaxed in r²SCAN too. That stage found no clearly lower state that is counted.", "Spin–orbit coupling is left out, and could move a level in the 6p shell of Pb by half an eV or more, though hardly one in its 6s shell. No run was made at a negative charge, since the search stops where PBEsol shows no level of the defect's own for more electrons, so such a state isn't ruled out.", "Only the nearest neighbours are listed, so longer bonds may be left out.", "Every value leaves out spin–orbit coupling, which in r²SCAN narrows the host's gap by 0.02 eV (1%).", "The host was relaxed with its symmetry kept. On a coarser k-mesh that both codes took, VASP's gap with the supercell's PAW files differs from our DFT code's in HSE06 by −0.077 eV (−2.3%), and in DD-RSH-CAM by −0.089 eV (−2.1%). The conduction-band bottom is set by our DFT code's gap, so depths below it from VASP's cells would change by as much against VASP's own.", "DD-RSH-CAM's share of exact exchange comes from the electronic permittivity in r²SCAN, and wasn't made self-consistent. Fitted to the screening in the random-phase approximation on r²SCAN's bands, its inverse range is 1.43 Å⁻¹.", "The search can still miss a lower structure. In 91 settled defects of a random sample, twelve further random starting structures at each charge that they held lowered the least energy at some Fermi level by over 0.1 eV in 11, in r²SCAN's first supercell. The median of those falls was 0.4 eV (17% of the gap), and the largest 1.9 eV. Counting unstable charges too, 27 of 424 states fell by over 0.1 eV. This record's values include no such further random structures.", "To scale any error here, 0.1 eV is 3% of this crystal's gap in HSE06. The tests and other runs of ours that the methods' notes cite mostly used earlier builds of the programs."], "on r²SCAN": ["Aligned by the mean electrostatic potential, HSE06's valence-band top lies 0.70 eV below r²SCAN's, and its conduction-band bottom 0.39 eV above r²SCAN's, whose gap is 2.24 eV with the supercell's settings. Unless it is said below, a deep level stays put while those edges move, so its depth changes by that edge's shift.", "With r²SCAN, VASP also relaxed the states that are stable or nearly so in a larger supercell, of 130 atoms whose images lie 12.4 Å apart, and corrected them likewise. That changed their energies by 0.00 eV at 0. The results include those changes, while the structures are the first cell's. Any other charge takes the change of the nearest one that was repeated. Counting from the valence-band top, the first cell alone gave no level in the gap.", "The defect is neutral at every Fermi level, with no level in the gap.", "At a charge of 0, it has 12 O at 2.63 to 2.90 Å, where Sr had 12 O at 2.76 Å.", "O₂ is taken as no richer than at 1000 K and 1 bar, and all else is at 0 K.", "In such a compound of Ti, HSE06's gap may be too wide as well as too narrow, and the levels' depths err with it. The edges' error also passes into the formation energies of charged states, and of those with a shallow or localised carrier.", "The chemical potentials rest on energies at 0 K in r²SCAN, by our DFT code, of the elements, the host and any competing phases, each relaxed within its symmetry and searched for lower magnetic states in small cells. Those phases were picked from lists of known and predicted crystals by earlier calculations and learned potentials' estimates, so one may have been missed. Unmeasured cells that seem to be only the host with a little of the guest weren't counted.", "The formation energy depends only on the difference between the two chemical potentials, and other pairs may give the same."], "on HSE06": ["Our DFT code then relaxed the perfect cell and one of the defect's structures in HSE06, on the same lattice. The perfect cell's atoms hardly moved. The valence-band top is the perfect cell's highest level, moved by HSE06's step from its k-point to the true top, and the gap of 3.3 eV is HSE06's by our DFT code.", "At each structure's end our DFT code searched for a lower electronic state, with the net spin free. The atoms were held in that search, so it can miss a state that is lower only once they have moved. For the states that count it found none more than 0.03 eV lower.", "With r²SCAN, VASP also relaxed the states that are stable or nearly so in a larger supercell, of 130 atoms whose images lie 12.4 Å apart, and corrected them likewise. That changed their energies by 0.00 eV at 0. HSE06 wasn't run in that cell, and its energies at those charges are given the same changes. Any other charge takes the change of the nearest one that was repeated.", "The defect is neutral at every Fermi level, with no level found in the gap. No positive state was found to be stable in the gap. No negative state was found to be stable in the gap.", "Counting from the valence-band top, the study from r²SCAN's energies, in the same gap, has no level in the gap.", "At a charge of 0, it has 12 O at 2.65 to 2.91 Å, where Sr had 12 O at 2.76 Å.", "The defect's own relaxation in HSE06 gained 0.00 eV at 0.", "In such a compound of Ti, HSE06's gap may be too wide as well as too narrow, and the levels' depths err with it."], "on DD-RSH-CAM": ["Our DFT code then relaxed the perfect cell and one of the defect's structures in DD-RSH-CAM, on the same lattice. The perfect cell's atoms hardly moved. The valence-band top is the perfect cell's highest level, moved by DD-RSH-CAM's step from its k-point to the true top, and the gap of 4.3 eV is DD-RSH-CAM's by our DFT code. DD-RSH-CAM's share of exact exchange falls from 100% at short range to 18% at long range, which is the inverse of the crystal's electronic permittivity, and is half way between at 0.3 Å. Where a band edge is made of d levels whose shell isn't full, DD-RSH-CAM's gap can be far too wide: by 1 to 3 eV in the monoxides from MnO to NiO (Liu et al., 2020, J. Phys.: Condens. Matter 32, 015502). In our tests it is 0.7 eV too wide in TiO₂, whose shell is empty, and in LiCoO₂, whose cobalt has no moment, it is 6.5 eV where HSE06 gives 4.2.", "At each structure's end our DFT code searched for a lower electronic state, with the net spin free. The atoms were held in that search, so it can miss a state that is lower only once they have moved. For the states that count it found none more than 0.03 eV lower.", "With r²SCAN, VASP also relaxed the states that are stable or nearly so in a larger supercell, of 130 atoms whose images lie 12.4 Å apart, and corrected them likewise. That changed their energies by 0.00 eV at 0. DD-RSH-CAM wasn't run in that cell, and its energies at those charges are given the same changes. Any other charge takes the change of the nearest one that was repeated.", "The defect is neutral at every Fermi level, with no level found in the gap. No positive state was found to be stable in the gap. No negative state was found to be stable in the gap.", "Counting from the valence-band top, the study from r²SCAN's energies, in HSE06's gap of 3.3 eV, has no level in the gap.", "At a charge of 0, it has 12 O at 2.65 to 2.91 Å, where Sr had 12 O at 2.76 Å.", "The defect's own relaxation in DD-RSH-CAM gained 0.01 eV at 0."]}, "run_times": ["HSE06 single point, with a search for lower states, in our DFT code (60 atoms): 207 s on 8 vCPUs (AMD EPYC).", "HSE06 relaxation, with a search for lower states, in our DFT code, 2 runs (60 atoms): 83 to 382 s each on 8 vCPUs (AMD EPYC).", "HSE06 band edges of the host in our DFT code (5 atoms): 6 s on 16 vCPUs (AMD EPYC).", "DD-RSH-CAM single point, with a search for lower states, in our DFT code (60 atoms): 386 s on 8 vCPUs (AMD EPYC).", "DD-RSH-CAM relaxation, with a search for lower states, in our DFT code, 2 runs (60 atoms): 120 to 474 s each on 8 vCPUs (AMD EPYC, Intel Xeon).", "DD-RSH-CAM band edges of the host in our DFT code (5 atoms): 7 s on 16 vCPUs (AMD EPYC).", "HSE06 single point of a reference in our DFT code, 2 runs (1 atoms): 17 to 18 s each on 8 vCPUs (AMD EPYC).", "r²SCAN single point, with a search for lower states, in our DFT code, 2 runs (60 atoms): 29 to 43 s each on 8 vCPUs (AMD EPYC).", "r²SCAN single point of a reference in our DFT code, 2 runs (1 atoms): 3 to 4 s each on 8 vCPUs (AMD EPYC)."]}